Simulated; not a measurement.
{"formula": "MgZnSn2As4", "space_group": "I-4", "property": "surface energy and band edges", "of": {"face": "(0 0 1)", "terminations": ["half a plane of As, with ZnSn at 1.44 Å beneath it as cut", "half a plane of As, with MgSn at 1.53 Å beneath it as cut"]}, "method": {"name": "r²SCAN+rVV10 on a slab, with HSE06 for the band edges that are marked so", "program": "dft", "known_error": "In our tests on ten faces, ionisation energies were on average 0.4 eV off in HSE06 and 0.8 in r²SCAN, and up to 1.1 and 1.7 too low (MgO), and seven faces' affinities 0.3 and 0.4 eV off on average, and up to 0.9 and 1.2; the surface energy is untested."}, "notes": ["The cut leaves half of one plane on each side, and a face that ends in a whole plane can have very different values.", "The cut breaks 5.7 Sn–As (2.61 to 2.62 Å), 2.8 Mg–As (2.59 Å) and 2.8 Zn–As (2.47 Å) bonds per nm², for the two new faces together.", "The slab's two sides differ, so its energy and stress are their means, and any pair of numbers is in the order of the terminations.", "The slab is bare and stoichiometric. A learned potential (PET-OMat) chose its cut and starting positions, from which r²SCAN+rVV10 relaxed it, with its middle held. A reconstruction may have been missed.", "The values leave out spin–orbit coupling."], "caution": "Some of these results are doubtful; see the notes after them.", "structure": {"cell": {"a": 5.942, "c": 11.848}, "sites": [["Mg", "2a", 0, 0, 0], ["Zn", "2c", 0, 0.5, 0.25], ["Sn", "2b", 0, 0, 0.5], ["Sn", "2d", 0, 0.5, 0.75], ["As", "8g", 0.2376, 0.2593, 0.1288]], "relaxed_in": "r²SCAN+rVV10", "starting_structure": "a calculated one from the Open Quantum Materials Database", "slab": {"atoms": 64, "thickness_A": 23.7, "surface_cell": {"a": 5.94, "b": 11.88, "gamma": 90.0}}}, "values": {"mean_surface_energy_J_per_m2": 0.86, "ionisation_energy_eV": [5.24, 5.22], "electron_affinity_eV": [4.6, 4.59], "ionisation_energy_hse06_eV": [5.4, 5.39], "electron_affinity_hse06_eV": [4.42, 4.41], "mean_tensile_surface_stress_averaged_over_directions_N_per_m": 0.9, "outer_atoms_move_out_from_slab_middle_A": [{"As": 0.03}, {"As": 0.14}]}, "ground_state": {"method": "r²SCAN+rVV10", "program": "dft", "energy_above_hull_meV_per_atom": 8, "magnetic_order": "none"}, "notes_on_the_results": {"notes": ["Relaxing forms new As–As bonds of 2.46 Å.", "It moves Sn atoms by up to 1.2 Å, so the values are of a face that has rearranged, and may no longer end as it was cut.", "The remaining notes are on the crystal's structure and ground state.", "At its size, the gap in r²SCAN+rVV10 is typically 20 to 40% too narrow, by our tests, and can be under half the real one."]}, "run_times": {"this_property": ["The learned potential PET-OMat, first guess at the structure, which DFT may not use (8 atoms): 9 s on 4 vCPUs (Intel Xeon).", "The learned potential PET-OMat, screening and relaxations of candidate slabs, 3 runs (at most 128 atoms): from 44 s (1 face) to 4.1 min (14 faces) on 16 vCPUs (AMD EPYC), summing to 6.1 min.", "r²SCAN+rVV10 single point, 28 runs: from 19 s (24 atoms, 9 k-points, cell with vacuum) to 5.7 min (64 atoms, 40 k-points, cell with vacuum) on 16 vCPUs (AMD EPYC), summing to 42 min.", "r²SCAN+rVV10 single point, 3 runs: from 10 s (8 atoms, 128 k-points) to 37 s (16 atoms, 90 k-points) on 4 vCPUs, summing to 74 s.", "r²SCAN+rVV10 relaxation in a fixed cell, 10 runs (cell with vacuum): from 42 s (24 atoms, 16 k-points, 6 steps) to 5.6 min (64 atoms, 20 k-points, 8 steps) on 16 vCPUs, summing to 20 min.", "r²SCAN+rVV10 relaxation in a fixed cell, 2 runs (48 atoms, cell with vacuum): 7 s (8 k-points, 7 steps) and 8 s (20 k-points, 5 steps) on one H100 GPU.", "r²SCAN+rVV10 single point with band energies, 3 runs (cell with vacuum): from 80 s (40 atoms, 16 k-points, bands at 20 k-points) to 3.9 min (64 atoms, 15 k-points, bands at 22 k-points) on 16 vCPUs (AMD EPYC), summing to 8.4 min.", "r²SCAN+rVV10 single point with band energies, 2 runs (8 atoms, bands at 1 k-point): 10 s (75 k-points) and 24 s (5×5×5 k-mesh) on 4 vCPUs.", "HSE06 single point with band energies (8 atoms, 75 k-points, bands at 1 k-point): 38 s on 16 vCPUs (Intel Xeon).", "HSE06 single point, 3 runs (cell with vacuum): from 9.0 min (24 atoms, 9 k-points) to 2.6 h (48 atoms, 6 k-points) on 16 vCPUs, summing to 2.9 h.", "HSE06 single point, 2 runs (48 atoms, 6 k-points, cell with vacuum): 34 to 38 min each on 32 vCPUs (AMD EPYC).", "Together these used 107 vCPU-hours and 15 s of an H100.", "These runs were for 5 cuts of its faces together."]}}